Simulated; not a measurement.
{"material": "ZrO2 with Sc on 12.5% of the cation sites and compensating vacancies on 3.12% of the O sites, as a (111) film at +2% biaxial strain", "series": ["ZrO2 with 2n Sc on cation sites and n anion vacancies, in a cell of 32 formula units, as a (111) film at +2% strain: the number n changes", "Fluorite oxides with 4 Sc on cation sites and 2 anion vacancies, in a cell of 32 formula units, as a (111) film at +2% strain: the host changes", "ZrO2 with 4 X on cation sites and 2 anion vacancies, in a cell of 32 formula units, as a (111) film at +2% strain: the element X changes", "ZrO2 with 4 Sc on cation sites and 2 anion vacancies, in a cell of 32 formula units, as a (111) film: the strain changes"], "method": "Plane-wave PAW DFT in our DFT code, with static nuclei, in a neutral periodic cell of 32 formula units, Zr28Sc4O62. Structures were searched with the learned potential PET-MAD, which also proposed the steps, and relaxed on r²SCAN+rVV10's forces at the k-point (¼, ¼, ¼). Values in r²SCAN, PBEsol and LDA are each relaxed again in that functional, on its own lattice, and HSE06's are single points on the r²SCAN+rVV10 structures. Energies, gaps and charges are taken on four k-points that include Γ, after a search for lower electronic states, which also tries spin in the main method, and in the others if the gap is narrow. A gap is between the last filled and the first empty level there, a defect's included. The smooth cutoff is centred at 570 eV, or 510 eV in HSE06. The film is a bulk cell with no surfaces, whose plane is held at this strain from the same composition's stress-free polar phase (positive is tensile). It can stretch and shear out of that plane. The polar phase's long axis is a, its polar and spacer layers alternate along b, and its polar axis is c. Space groups are those of the pure oxides. Each phase was tested for a plateau by relaxing its atoms further, towards 0.001 eV/Å, and then its cell if they moved, and any fall of over 0.5 meV per formula unit was kept. The cations are in one fixed quasi-random arrangement. Coordinations are Hoppe's effective ones, with their weighted bond lengths. PET-MAD tried each compensating vacancy or guest anion on each site in turn, separately in each stress-free phase. With several such vacancies that reaches only a few of their arrangements, so a phase's lowest one may lie several to tens of meV per formula unit under the one that is given. The search for the tetragonal phase leans against forms in which Hf and Zr lose their eighth bond, and of two searches for a sevenfold phase, one that keeps it whole is preferred to one that half collapses. Each rival phase is clamped to the same plane, in the lowest of the orientations that fit it best. The polar phase has the film's named orientation, and is listed again in its own lowest one, which is the fair match for its rivals. Lattices are in the first one's axes. The orientations that are tried follow the pure phase's shape and symmetry, so with dopants or vacancies an untried one can lie lower. The other methods keep the main one's orientations, which needn't be their lowest, as the functionals differ in how far they favour a denser one. A phase that wasn't found may last in an orientation that fits less well. Two cells' levels are lined up by the mean electrostatic potential at their O atoms. There is no vibrational, surface or interface energy.", "known_errors": ["The checks against measurements give mean differences, for r²SCAN+rVV10 unless another method is named. Our marks were set beforehand. A value's is in brackets, and changes between compositions or stresses have to be within 50% of their size, with 80% going the right way.", "The polar phase's lattice constants, against measured ones of HfO2 with Ce, Y or Zr and of ZrO2: 0.6% off on 16 values (mark 1%). This met our marks.", "The HSE06 gap, against a film of Hf0.5Zr0.5O2: 6% too high on 1 value (mark 10%). This met our marks.", "The tetragonal phase's energy over the monoclinic's at 0 K, against the heats of that change in hot HfO2 and ZrO2: 28% too high on 2 values (mark 30%); the change is 98% off. This missed our marks.", "Whether the dopants with which one lab found a high remanent polarisation (Y, La, Sr, Ba, Nd, Sm and Er) favour polar over monoclinic HfO2, at 6.25%, more than those with a low one (Al, Ga, In, Mg, Co and Ni): 42 of 42 pairs go the right way. This met our marks. The order within either group wasn't tested.", "Which way HfO2's phases move with more Y, Sr, Ba, Mg or Ce, against experiment: 5 of 6 go the right way. This met our marks. The wrong one is Mg's.", "Other dopants weren't checked, nor the effects of vacancies or strain.", "VASP's r²SCAN+rVV10 differs by 6% on 23 energies (of 36 meV per formula unit on average).", "In undoped crystals, on 33 energies (of 47 meV per formula unit on average), the differences from the RPA are 6% for r²SCAN+rVV10, 33% for r²SCAN, 13% for PBEsol, 35% for LDA and 50% for HSE06.", "A doped cell's stress-free phases are searched twice, the second time harder. So a lower form may remain.", "Another quasi-random arrangement of the dopants changed 84 energies between phases by 24% on average, and 28 meV per formula unit at most."], "doubts": ["Some of these results are doubtful; see the notes after them."], "energy_over_the_monoclinic_phase_meV_per_formula_unit": {"antipolar orthorhombic (Pbca)": {"r²SCAN+rVV10": -14.0, "r²SCAN": -5.3, "PBEsol": -4.1, "LDA": -21.1, "HSE06": -4.1, "methods_agree_on_the_sign": "yes"}, "tetragonal (P4₂/nmc)": {"r²SCAN+rVV10": -29.7, "r²SCAN": -21.6, "PBEsol": -21.9, "LDA": -45.5, "HSE06": -22.5, "methods_agree_on_the_sign": "yes"}}, "lowest_of_these": {"r²SCAN+rVV10": "tetragonal", "r²SCAN": "tetragonal", "PBEsol": "tetragonal", "LDA": "tetragonal", "HSE06": "tetragonal"}, "phases": {"polar orthorhombic (Pca2₁)": {"search": "PET-MAD relaxed 17 starts, of which 17 kept this phase, and r²SCAN+rVV10 refined 1.", "not_found": "In r²SCAN+rVV10 it relaxed to a structure nearer to the tetragonal phase. It ended 0.21 Å rms from the pure tetragonal phase, with 0 atoms over 0.7 Å from its sites, and 13% of the way to the antipolar phase. That end lies at -22.9 meV per formula unit from the monoclinic phase."}, "monoclinic (P2₁/c)": {"search": "PET-MAD relaxed 19 starts, of which 19 kept this phase, and r²SCAN+rVV10 refined 3.", "r²SCAN+rVV10": {"a_b_c_A": [5.127, 5.333, 4.991], "angles_deg": [90.4, 94.9, 90.5], "volume_per_cation_site_A3": 33.99, "by_element": {"Sc": {"coordination": 6.1, "bond_A": 2.125, "bader_charge_e": 2.11}, "Zr": {"coordination": 6.5, "bond_A": 2.133, "bader_charge_e": 2.67}, "O": {"coordination": 3.4, "bond_A": 2.13, "bader_charge_e": -1.34}}, "mean_stress_in_the_plane_GPa": -1.6}, "r²SCAN": {"a_b_c_A": [5.15, 5.341, 5.004], "angles_deg": [90.5, 94.8, 90.4]}, "PBEsol": {"a_b_c_A": [5.115, 5.324, 4.975], "angles_deg": [90.4, 94.9, 90.4]}, "LDA": {"a_b_c_A": [5.051, 5.292, 4.936], "angles_deg": [90.5, 94.9, 90.4]}, "gap_eV": {"r²SCAN+rVV10": 3.94, "r²SCAN": 4.06, "PBEsol": 3.55, "LDA": 3.45, "HSE06": 5.08}, "lowest_sites_found": [{"what": "anion vacancy", "bonded_sites": ["Sc", "Zr", "Zr"], "nearest_dopant_A": 2.0, "nearest_vacancy_A": 4.0}, {"what": "anion vacancy", "bonded_sites": ["Sc", "Zr", "Zr"], "nearest_dopant_A": 2.1, "nearest_vacancy_A": 4.0}]}, "antipolar orthorhombic (Pbca)": {"search": "PET-MAD relaxed 22 starts, of which 22 kept this phase, and r²SCAN+rVV10 refined 4.", "r²SCAN+rVV10": {"a_b_c_A": [5.264, 5.141, 5.084], "angles_deg": [91.6, 92.1, 91.1], "volume_per_cation_site_A3": 34.35, "by_element": {"Sc": {"coordination": 6.2, "bond_A": 2.148, "bader_charge_e": 2.12}, "Zr": {"coordination": 6.6, "bond_A": 2.151, "bader_charge_e": 2.68}, "O": {"coordination": 3.4, "bond_A": 2.152, "bader_charge_e": -1.35}}, "mean_stress_in_the_plane_GPa": 6.2}, "r²SCAN": {"a_b_c_A": [5.275, 5.154, 5.098], "angles_deg": [91.6, 92.2, 91.1]}, "PBEsol": {"a_b_c_A": [5.25, 5.129, 5.073], "angles_deg": [91.6, 92.1, 91.1]}, "LDA": {"a_b_c_A": [5.202, 5.089, 5.031], "angles_deg": [91.8, 91.9, 91.0]}, "gap_eV": {"r²SCAN+rVV10": 4.1, "r²SCAN": 4.11, "PBEsol": 3.61, "LDA": 3.62, "HSE06": 5.22}, "lowest_sites_found": [{"what": "anion vacancy", "bonded_sites": ["Sc", "Zr", "Zr"], "nearest_dopant_A": 2.2, "nearest_vacancy_A": 4.7}, {"what": "anion vacancy", "bonded_sites": ["Sc", "Zr", "Zr"], "nearest_dopant_A": 2.1, "nearest_vacancy_A": 4.7}]}, "tetragonal (P4₂/nmc)": {"search": "PET-MAD relaxed 19 starts, of which 19 kept this phase, and r²SCAN+rVV10 refined 4.", "r²SCAN+rVV10": {"a_b_c_A": [5.204, 5.126, 5.105], "angles_deg": [91.6, 92.6, 91.9], "volume_per_cation_site_A3": 33.98, "by_element": {"Sc": {"coordination": 5.9, "bond_A": 2.141, "bader_charge_e": 2.12}, "Zr": {"coordination": 6.6, "bond_A": 2.15, "bader_charge_e": 2.69}, "O": {"coordination": 3.4, "bond_A": 2.152, "bader_charge_e": -1.35}}, "mean_stress_in_the_plane_GPa": 3.5, "rms_shift_from_the_pure_phase_A": 0.25, "share_of_Hf_and_Zr_with_eight_bonds_of_those_that_vacancies_allow": 0.43}, "r²SCAN": {"a_b_c_A": [5.228, 5.138, 5.113], "angles_deg": [91.6, 92.6, 91.9]}, "PBEsol": {"a_b_c_A": [5.185, 5.116, 5.093], "angles_deg": [91.5, 92.7, 92.0]}, "LDA": {"a_b_c_A": [5.128, 5.074, 5.058], "angles_deg": [91.6, 92.5, 92.0]}, "gap_eV": {"r²SCAN+rVV10": 4.41, "r²SCAN": 4.43, "PBEsol": 3.89, "LDA": 3.87, "HSE06": 5.56}, "lowest_sites_found": [{"what": "anion vacancy", "bonded_sites": ["Sc", "Zr", "Zr", "Zr"], "nearest_dopant_A": 2.1, "nearest_vacancy_A": 5.6}, {"what": "anion vacancy", "bonded_sites": ["Sc", "Sc", "Zr", "Zr"], "nearest_dopant_A": 2.0, "nearest_vacancy_A": 5.6}]}, "best-oriented polar": {"search": "PET-MAD relaxed 22 starts, of which 17 kept this phase, and r²SCAN+rVV10 refined 2.", "not_found": "In r²SCAN+rVV10 it relaxed to a structure nearer to the tetragonal phase. It ended 0.22 Å rms from the pure tetragonal phase, with 0 atoms over 0.7 Å from its sites, and 10% of the way to the antipolar phase. That end lies at -23.5 meV per formula unit from the monoclinic phase."}, "non-polar orthorhombic (Pbcn)": {"not_found": "It wasn't found without stress, so it wasn't tried as a film."}}, "r²SCAN+rVV10_structure_of_the_polar_start's_end": {"cell_A": [[10.421, -0.114, -0.188], [-0.252, 10.217, -0.188], [-0.252, -0.114, 10.22]], "fractional_positions": {"Sc": "0.9904 0.0067 0.0249; 0.2433 0.5165 0.2794; 0.5084 0.5028 0.5110; 0.5115 0.7391 0.7336", "Zr": "0.9963 0.0025 0.5120; 0.0115 0.2597 0.2590; 0.9982 0.2555 0.7697; 0.9912 0.5084 0.0339; 0.9949 0.4978 0.5166; 0.0132 0.7598 0.2602; 0.0067 0.7497 0.7717; 0.2521 0.9999 0.2611; 0.2394 0.9978 0.7481; 0.2402 0.2243 0.9973; 0.2403 0.2551 0.5124; 0.2492 0.4971 0.7616; 0.2446 0.7330 0.0179; 0.2455 0.7413 0.5221; 0.5052 0.0259 0.0320; 0.4968 0.0094 0.5260; 0.5063 0.2586 0.2862; 0.5069 0.2614 0.7645; 0.5104 0.5155 0.0022; 0.4976 0.7538 0.2622; 0.7529 0.9927 0.2550; 0.7551 0.9908 0.7542; 0.7544 0.2488 0.0114; 0.7546 0.2425 0.5150; 0.7352 0.5075 0.2577; 0.7497 0.5069 0.7598; 0.7405 0.7639 0.9981; 0.7490 0.7481 0.5024", "O": "0.1450 0.1260 0.1379; 0.0940 0.1250 0.3831; 0.1442 0.1245 0.6304; 0.1004 0.1117 0.8831; 0.1209 0.3762 0.1347; 0.1477 0.3834 0.3937; 0.0971 0.3735 0.6393; 0.1594 0.3573 0.8758; 0.1395 0.6307 0.1477; 0.0956 0.6286 0.3986; 0.1474 0.6239 0.6480; 0.1001 0.6109 0.8972; 0.1078 0.8767 0.1334; 0.1612 0.8805 0.3882; 0.0989 0.8709 0.6340; 0.1768 0.8515 0.8721; 0.3937 0.1582 0.1385; 0.3469 0.1428 0.3914; 0.3939 0.1231 0.6502; 0.3484 0.0804 0.9021; 0.3952 0.3970 0.3671; 0.3501 0.3678 0.6500; 0.4007 0.3609 0.9138; 0.3898 0.6085 0.1317; 0.3440 0.6663 0.3715; 0.3913 0.6185 0.6201; 0.3590 0.6354 0.8812; 0.3571 0.8842 0.1126; 0.4145 0.9077 0.3648; 0.3586 0.8724 0.6481; 0.6457 0.1331 0.1532; 0.5976 0.1289 0.4056; 0.6465 0.1293 0.6554; 0.5933 0.1475 0.9074; 0.5796 0.3896 0.1478; 0.6569 0.3722 0.3931; 0.6002 0.3805 0.6439; 0.6573 0.3879 0.8967; 0.6472 0.6363 0.1275; 0.5943 0.6216 0.3750; 0.6504 0.6280 0.6316; 0.6072 0.6313 0.8741; 0.6036 0.8818 0.1284; 0.6574 0.8622 0.3699; 0.6078 0.8752 0.6189; 0.6296 0.8869 0.8791; 0.8931 0.1279 0.1475; 0.8401 0.0962 0.4078; 0.8986 0.1158 0.6467; 0.8441 0.1198 0.8945; 0.8514 0.3774 0.1530; 0.9076 0.3424 0.4092; 0.8488 0.3651 0.6573; 0.9084 0.3636 0.9095; 0.8946 0.6201 0.1651; 0.8391 0.5946 0.4141; 0.9028 0.6122 0.6591; 0.8515 0.6203 0.9098; 0.8566 0.8742 0.1374; 0.9052 0.8547 0.3925; 0.8546 0.8663 0.6389; 0.8960 0.8707 0.8871"}}, "notes_on_the_results": {"doubts": ["The cell that is listed as tetragonal is so only on average. It has distorted with the cell's own period, and only 43% of the Hf and Zr that could have eight bonds keep them. An undistorted tetragonal phase would lie higher."]}, "run_times": ["one phase's search with PET-MAD, and its r²SCAN+rVV10 relaxations in our DFT code, 4 runs (94 atoms): 1,058 to 1,535 s each on 4 vCPUs (AMD EPYC).", "one phase's search with PET-MAD, and its r²SCAN+rVV10 relaxations in our DFT code, 6 runs (94 atoms): 1,064 to 2,998 s each on 8 vCPUs (AMD EPYC).", "tighter r²SCAN+rVV10 relaxations of the phases in our DFT code, 4 runs (94 atoms): 56 to 320 s each on 8 vCPUs (AMD EPYC 9755, Intel Xeon).", "one phase's r²SCAN+rVV10 relaxations in our DFT code as a clamped film, with starts and steps from PET-MAD, 5 runs (94 atoms): 318 to 915 s each on 8 vCPUs (AMD EPYC, AMD EPYC 9755, Intel Xeon).", "r²SCAN+rVV10 single points in our DFT code, with a search for lower electronic states and Bader charges (94 atoms): 765 s on 8 vCPUs (AMD EPYC 9755).", "the phases, bands and saddle relaxed again in r²SCAN, in our DFT code, with steps from PET-MAD (94 atoms): 223 s on 8 vCPUs (AMD EPYC 9755).", "tighter r²SCAN relaxations of the phases in our DFT code (94 atoms): 139 s on 8 vCPUs (AMD EPYC 9755).", "r²SCAN single points in our DFT code, with a search for lower electronic states (94 atoms): 207 s on 8 vCPUs (AMD EPYC 9755).", "the phases, bands and saddle relaxed again in PBEsol, in our DFT code, with steps from PET-MAD (94 atoms): 175 s on 8 vCPUs (AMD EPYC 9755).", "tighter PBEsol relaxations of the phases in our DFT code (94 atoms): 156 s on 8 vCPUs (AMD EPYC 9755).", "PBEsol single points in our DFT code, with a search for lower electronic states (94 atoms): 66 s on 8 vCPUs (AMD EPYC 9755).", "the phases, bands and saddle relaxed again in LDA, in our DFT code, with steps from PET-MAD (94 atoms): 265 s on 8 vCPUs (AMD EPYC 9755).", "tighter LDA relaxations of the phases in our DFT code (94 atoms): 95 s on 8 vCPUs (AMD EPYC 9755).", "LDA single points in our DFT code, with a search for lower electronic states (94 atoms): 43 s on 8 vCPUs (AMD EPYC 9755).", "HSE06 single points in our DFT code, with a search for lower electronic states (94 atoms): 24 s on one H100."]}